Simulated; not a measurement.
{"material": "Au(111) on Mo-ended MoB₂(0001) (rhombohedral MoB₂ structure)", "family": "metal films on borides", "design": {"metal": "Au(111)", "substrate": "MoB2(0001):Mo"}, "interface": "Au(111) on Mo-ended MoB₂(0001) (rhombohedral MoB₂ structure)", "metal_structure": "fcc", "model": "A clean film on a clean face, at 0 K. It is strained to a common cell with at least six of its atoms to a layer, and never to a smaller one or a multiple of that, even where the two lattices match, so it usually meets the face at many different sites. The work of adhesion is the work to part them, or twice the metal's surface energy if that is less. The contact angle follows from it by the Young–Dupré equation.", "method": "r²SCAN+rVV10 with PAW at 450 eV, in the DFT code. The learned potential PET-MAD searched for the face's reconstruction and the film's placing, and DFT relaxed the lowest that it found, with the ceramic's lower half held and the film's outer layers rigid. There is no dipole correction. The metal's surface energy is for the film's own strain, by r²SCAN+rVV10, with its own PAW datasets and a smooth cutoff centred on 420 eV. The crystal was strained in the plane as the film is, and its planes' spacing was relaxed. A slab of eight such planes, with one cell in the plane and so no room to reconstruct, was relaxed, and counted from that crystal. With no strain that method gives 1.21 J/m², against 1.22 at 450 eV in the DFT code. Each material's crystal, the ceramic's surface energy and an insulator's band edges were calculated once beforehand, and aren't among this design's timed runs. The crystals and edges are from the DFT code, and a surface energy whose method isn't given above is from the DFT code.", "check_against_measurements": {"summary": "The work of adhesion was compared with published wetting, mostly read at second hand (Samsonov 1973, Passerone 2006 and 2007, and others). Nearly all is of liquid drops, whose works were divided by 0.78, the median ratio of the liquids' measured tensions to the calculated surface energies. On 18 pairs, changes were 1.21 J/m² off, against 1.36 for predicting none. All 18 were calculated to wet fully, though 13 were measured at over 90°, perhaps on oxidised faces. Each value is then twice the metal's surface energy, whatever the substrate. With one disputed pair, Cu on TiB₂, the method is no better than predicting no change. The height is unchecked. Those pairs are all on TiB₂, ZrB₂ and HfB₂, so the other borides are unchecked, as are films of Sb, Bi and compounds.", "properties": {"work of adhesion": {"bar": "missed, with an error in a change of 1.21 J/m² where at most 0.45 was allowed, and 55% of signs right where 80% were needed", "least_change_taken_as_resolved": "1.3 J/m²"}}}, "warnings": ["This face's ending names its highest atoms, or an ionic crystal's highest cation, which needn't make up its whole outer plane."], "caution": "Some of these results are doubtful; see the notes after them.", "work_of_adhesion_J_per_m2": 2.78, "work_to_part_J_per_m2": 4.02, "work_to_part_before_sides_relax_J_per_m2": 4.32, "work_to_part_by_PET_MAD_J_per_m2": 3.36, "given_back_as_sides_relax_J_per_m2": {"film": 0.27, "ceramic": 0.02}, "contact_angle_degrees": 0, "metal_surface_energy_J_per_m2": 1.39, "ceramic_surface_energy_mean_of_both_faces_J_per_m2": 3.67, "first_layer_above_highest_ceramic_atom_angstrom": 2.19, "first_layer_to_nearest_ceramic_atom": {"Au–B": {"least_angstrom": 3.65, "mean_angstrom": 3.7, "film_atoms": 7, "film_atoms_near_the_least": 7, "near_means_within_angstrom": 0.35}, "Au–Mo": {"least_angstrom": 2.75, "mean_angstrom": 2.79, "film_atoms": 7, "film_atoms_near_the_least": 7, "near_means_within_angstrom": 0.35}}, "in_the_top_angstrom_of_a_cell_of_the_bare_face": "1 Mo", "area_angstrom2": 54.9, "film_principal_strains": [0.038, 0.038], "angle_as_laid_between_film_shortest_in_plane_bond_and_face_shortest_repeat_degrees": 21.8, "k_mesh": [4, 4, 1], "crystals": ["MoB₂ is indexed in R-3m, with a = 3.010 Å, c = 20.848 Å, as DFT relaxed it. It started from the Materials Project's entry mp-2331, which PET-MAD relaxed first."], "structure_relaxed_by_PET_MAD": {"cell_angstrom": [[-7.524, 2.606, 0.0], [1.505, -7.819, 0.0], [0.0, 0.0, 32.717]], "elements": ["B", "B", "B", "B", "B", "B", "B", "B", "B", "B", "B", "B", "B", "B", "Mo", "Mo", "Mo", "Mo", "Mo", "Mo", "Mo", "B", "B", "B", "B", "B", "B", "B", "B", "B", "B", "B", "B", "B", "B", "Mo", "Mo", "Mo", "Mo", "Mo", "Mo", "Mo", "B", "B", "B", "B", "B", "B", "B", "B", "B", "B", "B", "B", "B", "B", "Mo", "Mo", "Mo", "Mo", "Mo", "Mo", "Mo", "B", "B", "B", "B", "B", "B", "B", "B", "B", "B", "B", "B", "B", "B", "Mo", "Mo", "Mo", "Mo", "Mo", "Mo", "Mo", "Au", "Au", "Au", "Au", "Au", "Au", "Au", "Au", "Au", "Au", "Au", "Au", "Au", "Au", "Au", "Au", "Au", "Au", "Au", "Au", "Au", "Au", "Au", "Au", "Au", "Au", "Au", "Au"], "positions_angstrom": [[-1.504, -4.341, 5.5], [-3.009, -1.735, 5.5], [-4.514, 0.872, 5.5], [-6.018, -1.735, 5.5], [0.001, -1.735, 5.5], [0.001, -6.948, 5.5], [-4.514, -4.341, 5.5], [-3.009, -5.21, 5.51], [-4.514, -2.603, 5.51], [-6.018, 0.003, 5.51], [0.001, -5.21, 5.51], [-1.504, -2.603, 5.51], [-3.009, 0.003, 5.51], [-6.018, -5.21, 5.51], [-3.009, -3.473, 7.093], [-4.514, -0.866, 7.093], [-6.019, 1.74, 7.093], [0.0, -3.473, 7.093], [-1.504, -0.866, 7.093], [-1.504, -6.079, 7.093], [-6.019, -3.473, 7.093], [-3.01, -5.212, 8.689], [-4.514, -2.605, 8.689], [-6.019, 0.001, 8.689], [-0.0, -5.212, 8.689], [-1.505, -2.605, 8.689], [-3.01, 0.001, 8.689], [-6.019, -5.212, 8.689], [-3.008, -3.474, 9.286], [-4.513, -0.868, 9.286], [-6.018, 1.739, 9.286], [0.001, -3.474, 9.286], [-1.504, -0.868, 9.286], [-1.504, -6.08, 9.286], [-6.018, -3.474, 9.286], [-3.01, -5.213, 10.894], [-4.514, -2.606, 10.894], [-6.019, 0.0, 10.894], [-0.0, -5.213, 10.894], [-1.505, -2.606, 10.894], [-3.01, 0.0, 10.894], [0.0, 0.0, 10.894], [-3.01, -3.476, 12.447], [-4.514, -0.87, 12.447], [-6.019, 1.736, 12.447], [-0.0, -3.476, 12.447], [-1.505, -0.87, 12.447], [-1.505, -6.083, 12.447], [-6.019, -3.477, 12.447], [-1.505, -4.345, 12.493], [-3.009, -1.738, 12.494], [-4.514, 0.868, 12.493], [-6.019, -1.739, 12.492], [0.0, -1.739, 12.494], [0.0, -6.952, 12.494], [-4.514, -4.345, 12.493], [-3.009, -5.213, 14.04], [-4.514, -2.608, 14.039], [-6.018, -0.001, 14.038], [0.001, -5.213, 14.038], [-1.505, -2.608, 14.041], [-3.008, 0.0, 14.042], [-6.018, -5.214, 14.041], [-1.509, -4.344, 15.641], [-3.014, -1.736, 15.64], [-4.517, 0.869, 15.641], [-6.022, -1.738, 15.635], [-0.004, -1.74, 15.639], [-0.001, -6.951, 15.639], [-4.517, -4.345, 15.641], [-3.013, -5.214, 16.282], [-4.52, -2.609, 16.279], [-6.021, -0.003, 16.278], [-0.002, -5.213, 16.278], [-1.512, -2.61, 16.286], [-3.012, 0.002, 16.286], [1.506, -7.824, 16.286], [-1.506, -4.356, 17.794], [-3.034, -1.739, 17.79], [-4.524, 0.875, 17.794], [-6.021, -1.736, 17.791], [0.012, -1.76, 17.789], [0.011, -6.931, 17.789], [-4.507, -4.342, 17.796], [-9.028, -10.421, 20.074], [-7.577, -7.816, 19.984], [-3.036, -10.415, 20.045], [-9.0, -5.169, 19.978], [-12.031, -5.234, 20.049], [-5.996, -10.411, 20.047], [-5.999, -5.265, 19.984], [-7.342, -10.747, 22.482], [-6.794, -7.668, 22.561], [-9.555, -8.775, 22.479], [-6.474, -4.619, 22.559], [-9.273, -5.872, 22.567], [-4.504, -9.531, 22.456], [-11.665, -3.864, 22.48], [-5.578, -10.9, 24.85], [-5.148, -7.921, 24.85], [-7.942, -9.038, 24.85], [-4.718, -4.942, 24.85], [-7.512, -6.06, 24.85], [-10.307, -7.177, 24.85], [-9.877, -4.198, 24.85], [-9.017, -10.404, 27.217], [-8.587, -7.425, 27.217], [-3.858, -11.148, 27.217], [-8.157, -4.446, 27.217], [-10.952, -5.563, 27.217], [-6.223, -9.286, 27.217], [-5.793, -6.308, 27.217]]}, "structure_relaxed_by_DFT": {"cell_angstrom": [[-7.524, 2.606, 0.0], [1.505, -7.819, 0.0], [0.0, 0.0, 32.717]], "elements": ["B", "B", "B", "B", "B", "B", "B", "B", "B", "B", "B", "B", "B", "B", "Mo", "Mo", "Mo", "Mo", "Mo", "Mo", "Mo", "B", "B", "B", "B", "B", "B", "B", "B", "B", "B", "B", "B", "B", "B", "Mo", "Mo", "Mo", "Mo", "Mo", "Mo", "Mo", "B", "B", "B", "B", "B", "B", "B", "B", "B", "B", "B", "B", "B", "B", "Mo", "Mo", "Mo", "Mo", "Mo", "Mo", "Mo", "B", "B", "B", "B", "B", "B", "B", "B", "B", "B", "B", "B", "B", "B", "Mo", "Mo", "Mo", "Mo", "Mo", "Mo", "Mo", "Au", "Au", "Au", "Au", "Au", "Au", "Au", "Au", "Au", "Au", "Au", "Au", "Au", "Au", "Au", "Au", "Au", "Au", "Au", "Au", "Au", "Au", "Au", "Au", "Au", "Au", "Au", "Au"], "positions_angstrom": [[-1.504, -4.341, 5.5], [-3.009, -1.735, 5.5], [-4.514, 0.872, 5.5], [-6.018, -1.735, 5.5], [0.001, -1.735, 5.5], [0.001, -6.948, 5.5], [-4.514, -4.341, 5.5], [-3.009, -5.21, 5.51], [-4.514, -2.603, 5.51], [-6.018, 0.003, 5.51], [0.001, -5.21, 5.51], [-1.504, -2.603, 5.51], [-3.009, 0.003, 5.51], [-6.018, -5.21, 5.51], [-3.009, -3.473, 7.093], [-4.514, -0.866, 7.093], [-6.019, 1.74, 7.093], [0.0, -3.473, 7.093], [-1.504, -0.866, 7.093], [-1.504, -6.079, 7.093], [-6.019, -3.473, 7.093], [-3.01, -5.212, 8.689], [-4.514, -2.605, 8.689], [-6.019, 0.001, 8.689], [0.0, -5.212, 8.689], [-1.505, -2.605, 8.689], [-3.01, 0.001, 8.689], [-6.019, -5.212, 8.689], [-3.008, -3.474, 9.286], [-4.513, -0.868, 9.286], [-6.018, 1.739, 9.286], [0.001, -3.474, 9.286], [-1.504, -0.868, 9.286], [-1.504, -6.08, 9.286], [-6.018, -3.474, 9.286], [-3.01, -5.213, 10.894], [-4.514, -2.606, 10.894], [-6.019, 0.0, 10.894], [0.0, -5.213, 10.894], [-1.505, -2.606, 10.894], [-3.01, 0.0, 10.894], [0.0, 0.0, 10.894], [-3.01, -3.476, 12.439], [-4.515, -0.869, 12.439], [-6.02, 1.737, 12.439], [-0.001, -3.476, 12.439], [-1.505, -0.869, 12.44], [-1.505, -6.082, 12.439], [-6.02, -3.476, 12.439], [-1.506, -4.344, 12.492], [-3.01, -1.738, 12.493], [-4.514, 0.869, 12.493], [-6.02, -1.738, 12.491], [-0.0, -1.738, 12.493], [-0.0, -6.951, 12.493], [-4.515, -4.344, 12.493], [-3.01, -5.213, 14.037], [-4.516, -2.607, 14.035], [-6.019, -0.0, 14.035], [-0.0, -5.212, 14.035], [-1.507, -2.607, 14.037], [-3.01, 0.001, 14.038], [-6.019, -5.214, 14.038], [-1.508, -4.346, 15.659], [-3.012, -1.736, 15.657], [-4.517, 0.87, 15.659], [-6.021, -1.738, 15.651], [-0.004, -1.74, 15.656], [0.0, -6.952, 15.656], [-4.515, -4.345, 15.66], [-3.012, -5.214, 16.293], [-4.518, -2.606, 16.287], [-6.022, -0.002, 16.286], [-0.001, -5.213, 16.286], [-1.513, -2.61, 16.294], [-3.012, 0.005, 16.294], [1.507, -7.823, 16.295], [-1.505, -4.363, 17.797], [-3.032, -1.735, 17.788], [-4.532, 0.874, 17.796], [-6.023, -1.738, 17.788], [0.002, -1.761, 17.788], [0.012, -6.936, 17.788], [-4.504, -4.338, 17.798], [-9.032, -10.429, 20.041], [-7.594, -7.826, 19.95], [-3.03, -10.401, 20.017], [-9.0, -5.16, 19.946], [-12.057, -5.241, 20.02], [-5.986, -10.429, 20.02], [-5.994, -5.277, 19.949], [-7.373, -10.796, 22.386], [-6.773, -7.672, 22.484], [-9.522, -8.789, 22.384], [-6.505, -4.61, 22.482], [-9.289, -5.914, 22.486], [-4.514, -9.545, 22.358], [-11.694, -3.842, 22.385], [-5.576, -10.897, 24.7], [-5.146, -7.918, 24.7], [-7.941, -9.035, 24.7], [-4.716, -4.939, 24.7], [-7.511, -6.056, 24.7], [-10.305, -7.173, 24.7], [-9.875, -4.195, 24.7], [-9.015, -10.4, 27.067], [-8.586, -7.422, 27.067], [-3.856, -11.145, 27.067], [-8.156, -4.443, 27.067], [-10.95, -5.56, 27.067], [-6.221, -9.283, 27.067], [-5.791, -6.305, 27.067]]}, "work_of_adhesion_is_capped": "The calculated work to part is larger than the metal's own work of cohesion, so the work of adhesion is the latter. The work to part is the interface's, and a margin of under about 0.1 J/m² doesn't settle which would break first.", "notes_on_the_results": {"warnings": ["The first layer's atoms have moved sideways against one another by 1.0 Å in rms, so that layer has turned or rearranged under the rest of the film, and the results are for that structure. In PET-MAD this placing takes 3.36 J/m² to part, against a median of 3.36 for all 16.", "To fit the cell, the film's area is enlarged by over 5%. The metal's surface energy is that strained film's. The comparison with measurements used unstrained ones, so it doesn't test this one.", "The work to part, the contact angle and any cap on the work of adhesion are the strained film's too. A thick film or a drop would shed the strain, and its values would need a less strained cell."]}, "run_times": ["search of a film's placings with PET-MAD (112 atoms): 82 s on 16 vCPUs (AMD EPYC).", "r²SCAN+rVV10 relaxation of a slab, 5 runs (28 to 112 atoms): 41 to 553 s each on 16 vCPUs (AMD EPYC).", "r²SCAN+rVV10 relaxation of a metal's crystal and slab, 2 runs (8 atoms): 27 to 34 s each on 16 vCPUs (Intel Xeon)."]}